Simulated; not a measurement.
{"material": "amorphous C₅₆H₄₄ at 1.587 g/cm³", "nominal_atomic_percent": {"C": 56.0, "H": 44.0}, "how_its_cells_were_made": "Learned potentials (NEPs) cooled 6 melts of about 146 atoms (starting temperature 4000 K) at 8.8 to 35 K/ps, at the stated density. Of several coolings of each, the amorphous one of lowest energy was annealed by the learned potential PET-MAD. The amorphous ones were 6 from NEP89. VASP, in r²SCAN+rVV10 without spin, then relaxed each glass's atoms at 0 K. Springs hindered gas molecules from forming while it was hot. The density is an input. So fast a quench leaves far more dangling bonds than a real film has, and the composition may really crystallise or unmix.", "remarks": ["Some of these results are doubtful; see the notes after them."], "cell": "Number 3 of 6. One cell's values scatter about the glass's.", "atoms_in_the_cell": {"C": 81, "H": 64}, "structure": {"method": "A learned potential's quench, last relaxed in r²SCAN+rVV10 by our DFT code.", "cubic_cell_side_angstrom": 10.277, "positions_angstrom": {"C": [[0.21, 7.1, 1.51], [6.62, 7.19, 6.31], [9.86, 9.55, 5.41], [5.8, 9.59, 2.37], [10.12, 6.8, 2.88], [8.71, 7.5, 7.56], [8.68, 4.68, 3.57], [8.95, 3.29, 4.08], [2.63, 6.8, 5.51], [4.64, 8.64, 2.55], [3.3, 8.82, 6.88], [3.4, 9.29, 2.83], [0.91, 9.74, 9.09], [0.17, 8.42, 0.9], [9.57, 0.6, 5.96], [0.06, 2.66, 7.07], [7.78, 5.36, 4.58], [4.16, 1.05, 1.69], [2.88, 4.39, 9.74], [3.21, 0.36, 2.53], [7.89, 5.84, 10.19], [3.14, 8.6, 9.85], [6.06, 2.53, 0.3], [2.1, 1.1, 2.95], [2.42, 9.86, 9.45], [4.71, 2.91, 0.15], [5.94, 8.12, 7.04], [7.96, 6.84, 6.55], [3.49, 0.32, 8.52], [7.0, 4.72, 0.32], [1.55, 6.53, 9.72], [4.76, 2.79, 4.71], [4.46, 7.88, 7.05], [8.3, 2.98, 9.4], [8.08, 8.65, 8.08], [0.92, 6.14, 0.76], [9.27, 2.15, 10.25], [4.9, 7.31, 2.63], [7.12, 3.45, 10.19], [2.07, 5.34, 8.89], [9.35, 4.87, 6.58], [6.26, 10.02, 3.76], [6.16, 10.23, 8.47], [4.16, 3.91, 9.5], [1.77, 2.3, 2.34], [0.56, 4.41, 2.37], [8.61, 2.76, 5.42], [7.55, 7.11, 0.66], [0.14, 9.61, 1.79], [3.46, 0.01, 7.0], [4.91, 4.37, 8.28], [2.8, 7.32, 10.04], [6.74, 8.98, 7.85], [0.2, 1.29, 6.77], [5.45, 0.57, 1.61], [1.01, 3.33, 7.88], [5.17, 3.31, 7.18], [0.95, 4.68, 8.12], [4.79, 9.99, 9.03], [9.3, 9.7, 2.85], [2.19, 4.0, 0.63], [9.97, 7.63, 3.97], [9.97, 6.86, 8.01], [4.54, 8.93, 9.8], [0.66, 3.09, 2.74], [3.95, 6.18, 2.74], [6.4, 1.37, 1.01], [9.7, 9.03, 4.13], [2.56, 2.83, 1.29], [3.8, 2.23, 1.01], [1.2, 4.85, 1.23], [4.49, 3.71, 5.88], [9.38, 3.45, 6.4], [8.41, 5.67, 5.9], [10.07, 5.33, 3.28], [10.19, 5.49, 7.56], [0.35, 8.55, 9.82], [8.53, 1.38, 5.42], [3.66, 7.87, 5.78], [10.01, 2.58, 3.65], [0.5, 7.34, 9.04]], "H": [[7.44, 1.12, 1.14], [1.49, 0.69, 3.74], [4.81, 2.34, 7.5], [8.12, 4.6, 2.62], [6.83, 0.29, 9.26], [0.33, 5.26, 4.24], [8.83, 3.84, 9.01], [0.78, 9.53, 8.03], [0.06, 8.86, 6.1], [8.63, 9.29, 8.76], [7.97, 2.39, 8.55], [3.62, 6.67, 0.07], [5.3, 8.24, 10.13], [6.16, 0.75, 7.72], [6.92, 4.69, 4.7], [7.76, 6.0, 9.12], [7.96, 0.93, 4.65], [5.94, 7.02, 2.54], [7.4, 6.29, 4.16], [1.09, 0.81, 7.11], [6.25, 3.2, 7.01], [1.08, 9.6, 2.31], [6.61, 9.09, 1.86], [9.04, 0.47, 2.99], [2.69, 0.57, 6.46], [5.4, 10.26, 4.4], [6.04, 6.57, 5.64], [2.7, 5.81, 8.13], [8.06, 7.98, 0.25], [3.05, 5.84, 5.25], [4.19, 8.27, 4.92], [4.42, 0.33, 6.57], [3.43, 1.4, 8.69], [5.84, 2.65, 4.55], [6.83, 0.66, 3.64], [2.6, 8.75, 3.32], [2.43, 8.46, 7.41], [4.24, 7.08, 7.75], [7.81, 7.02, 1.71], [1.97, 7.11, 4.69], [4.34, 5.17, 7.81], [9.02, 1.09, 10.22], [4.18, 5.55, 3.6], [1.8, 2.75, 8.34], [9.25, 2.47, 1.02], [4.33, 1.8, 4.87], [5.86, 4.83, 8.57], [2.43, 0.18, 0.09], [10.03, 7.09, 4.92], [8.94, 5.58, 0.04], [3.41, 3.78, 6.05], [1.99, 6.66, 6.38], [2.91, 6.49, 2.79], [8.41, 9.2, 2.47], [4.05, 5.52, 1.87], [0.02, 2.27, 9.9], [6.13, 4.98, 0.92], [6.48, 7.26, 0.6], [10.26, 1.66, 4.12], [0.42, 0.41, 9.3], [0.14, 0.24, 1.19], [4.34, 3.17, 3.78], [6.86, 9.26, 4.26], [4.81, 4.73, 5.63]]}}, "density": {"method": "It's an input.", "g_per_cm3": 1.59}, "pressure": {"method": "The static pressure at that density, in r²SCAN+rVV10 by our DFT code.", "known_error": "It was within 1.5 GPa of VASP's in 19 films. It depends on the quench, and isn't a prediction of a deposited film's stress.", "gpa": 3.1}, "thermal_conductivity": {"method": "Calculated by the harmonic theory of Allen and Feldman, in r²SCAN+rVV10 without spin, by our plane-wave PAW DFT code. That relaxed the cell's atoms again at its volume, to 0.003 eV/Å, and found its force constants by perturbation theory, at 500 eV and the k-point (¼, ¼, ¼). They were interpolated to 4×4×4 wavevectors. The long-ranged forces of the Born charges are left out in this cell, where the filled and empty levels at that k-point, which may be a defect's, lie within 0.5 eV, and the levels there are smeared by 0.05 eV. A mode's diffusivity sums its couplings to the others by the heat flux, and we gave that sum's delta function a Gaussian's standard deviation of 2.5 meV, which is four spacings of the lower half of the modes. The modes have Bose–Einstein statistics, and the structure is frozen at every temperature. Anharmonicity, the long free paths of sound waves, any electrons' heat and a film's interfaces are left out.", "known_error": "It failed its check, and can read far too low. For 17 films of silicon nitride, silicon and carbon at room temperature, it gave a median 0.7 of the measured value, and 0.4 to 1.0 for eight in ten. It told them apart no better than one constant does. Hydrogenated silicon came out at a third of the measured value, and a bulk diamond-like carbon at under a tenth. Three carbon films read 0.8 to 1.5 at room temperature, and 0.4 to 0.9 at 100 K.", "cautions": ["Some of these results are doubtful; see the notes after them."], "at_300_k_w_per_m_k": 0.718, "along_x_y_and_z_at_300_k_w_per_m_k": [0.631, 0.872, 0.652], "by_temperature_w_per_m_k": {"100 K": 0.304, "150 K": 0.442, "200 K": 0.552, "250 K": 0.642, "300 K": 0.718, "400 K": 0.835, "500 K": 0.918, "600 K": 0.977}, "notes_on_the_results": {"cautions": ["In this cell, halving or doubling the Gaussian changes the value at 300 K by 11%."]}}, "notes_on_the_results": {"remarks": ["The cells together hold free molecules, which a real film might lose: 1 C3H6, 1 CH4."]}, "run_times": ["r²SCAN+rVV10 relaxation, perturbation theory and Allen–Feldman sums in our DFT code (145 atoms): 699 s on 16 vCPUs (AMD EPYC)."]}